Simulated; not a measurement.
{"formula": "LaCu3Zn", "space_group": "I4mm", "property": "plasma frequency and Fermi velocity", "method": {"name": "r²SCAN", "program": "The DFT code and BoltzTraP2 26.3.1", "known_error": "In our tests on 28 metals, its plasma frequencies missed the measured ones by 13% in the median and were mostly too high, most of all in the magnets Fe and FeSn, at 1.7 and 2.6 times the measured."}, "notes": ["BoltzTraP2 interpolated the bands from 1352 irreducible k-points. The sums over the Fermi surface are at 300 K, without spin–orbit coupling. The plasma frequency is Drude's, unscreened. All electrons are taken to have one mean free path λ, which isn't calculated. Correlations that make electrons heavier are left out."], "structure": {"cell": {"a": 4.4, "c": 9.1}, "sites": [["La", "2a", 0, 0, 0], ["Cu", "2a", 0, 0, 0.3662], ["Cu", "4b", 0, 0.5, 0.2529], ["Zn", "2a", 0, 0, 0.6322]], "relaxed_in": "r²SCAN", "starting_structure": "a calculated one from the Alexandria database"}, "values": {"plasma_frequency_eV": 4.13, "rms_fermi_velocity_1e5_m_per_s": 4.86, "resistivity_times_mean_free_path_1e-16_ohm_m2": 15.6, "lowest_plasma_frequency_eV": 3.8, "highest_plasma_frequency_eV": 4.29, "resistivity_times_mean_free_path_along_best_axis_1e-16_ohm_m2": 14.2, "resistivity_times_mean_free_path_along_worst_axis_1e-16_ohm_m2": 19.4}, "ground_state": {"method": "r²SCAN", "program": "dft", "energy_above_hull_meV_per_atom": 54, "magnetic_order": "none"}, "notes_on_the_results": {"notes": ["The plasma frequency is 4.29 eV in the ab plane and 3.80 along c, with a root mean square of 4.13. On their own k-mesh, these sums have 0.49 states per eV and atom at the Fermi level.", "The resistivity times λ is 14.2 × 10⁻¹⁶ Ω m² in the ab plane and 19.4 along c, with a harmonic mean of 15.6."]}, "run_times": {"this_property": ["r²SCAN single point with band energies, 5 runs (5 atoms, 600 k-points): from 15 s (bands at 89 k-points) to 39 s (bands at 320 k-points) on 4 vCPUs (AMD EPYC), summing to 2.2 min.", "r²SCAN single point with band energies, 2 runs (5 atoms, 600 k-points): 15 s (bands at 528 k-points) and 26 s (bands at 1,352 k-points) on 16 vCPUs (AMD EPYC).", "BoltzTraP2, band interpolation and Boltzmann transport, 4 runs (5 atoms, 4 bands): from 5 s (89 irreducible k-points) to 15 s (1,352 irreducible k-points) on 4 vCPUs (AMD EPYC), summing to 32 s.", "Together these used 22 vCPU-minutes."]}}